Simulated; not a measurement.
{"title": "A matched pair for the selective deposition of Ru: Ru(acac)₃, with SiMe₂(NMe₂)₂ as the inhibitor, on Ru(0001) and on Si₃N₄", "precursor": "Ru(acac)₃ [tris(acetylacetonato)ruthenium]", "inhibitor": "SiMe₂(NMe₂)₂ [bis(dimethylamino)dimethylsilane]", "co-reactant": "H₂ [hydrogen]", "series": ["Selective deposition: each precursor, after SiMe₂(NMe₂)₂ [bis(dimethylamino)dimethylsilane], on two surfaces. The first is bare Ru(0001), and the second is amorphous Si₃N₄ with 4.3 NH₂ and 4.3 NH per nm²", "Selective deposition: Ru(acac)₃ [tris(acetylacetonato)ruthenium], after each inhibitor, on two surfaces. The first is bare Ru(0001), and the second is amorphous Si₃N₄ with 4.3 NH₂ and 4.3 NH per nm²"], "method": "Plane-wave PAW DFT, on periodic slabs. Learned potentials quenched any glass and proposed the poses and paths, and r²SCAN+rVV10 refined the lowest, so it gives the structures, bond lengths and charges. The other functionals' energies are single points on those structures, with hybrids only where the slab has a gap. A lower pose or path may exist, and only a few sorts of first reaction were searched. On a layer those were up to three sorts at what is left of the surface, and one attack on the inhibitor.", "known_errors": "Such calculations failed our test of whether they predict a measured selectivity. A kinetic rule, which we fixed beforehand, turned their energies into a call of growth on one surface, on the other, or with no selectivity. It was right for 22 of 50 published cases (44%), where always saying “no selectivity” is right for 25. Of the 25 selective cases it got 6 and had 3 backwards, and it called 9 of the other 25 selective. Where all the functionals agreed it was right for 19 of 38. On 24 further cases it got 11, as does that same guess. This tests the slabs, the energies and that rule together, and says nothing of any one energy's accuracy. The simpler comparisons of rates that are given here weren't tested themselves, and neither they nor the methods' agreement should be read as a forecast of whether or where a film grows. Each surface is one small, ideal patch, which is taken to stay as it is. A rate is that of the most reactive site that was found, however scarce, so a face with few such sites can seem as reactive as one with many. Steps, grain boundaries, dirt, later reactions, the precursor's decomposition in the gas and the growth of nuclei are left out, so a ratio of first steps' rates isn't a film's selectivity. This method's transition states missed our check against measurements: r²SCAN+rVV10 put 18 of 19, mostly of small molecules on silicon and metals, lower against the gas than experiments do, and was off by 0.38 eV on average (76% of their mean size, or 3.7 decades in a rate at 250 °C), and rev-vdW-DF2 by 0.30 eV (59%). A second check judged r²SCAN+rVV10's mean errors by pass marks that we fixed beforehand. Its measurements are mostly of small molecules, and its desorptions mostly of weakly bound ones, near 200 K. The 55 free-energy barriers to desorption from metals were 22% off, mostly too high, which passes, but is no better than guessing one value for all (rev-vdW-DF2 was 30% off, mostly too low, and misses). Without Au and Ag r²SCAN+rVV10's error is 32%, which would miss. The 31 on bare oxides and graphite were 18% off, which passes (rev-vdW-DF2 was 29% off, and misses). The 20 prefactors of desorption were 1.5 decades off, mostly too high, which only just passes, but is no better than guessing one value for all. The 16 free-energy barriers to a first reaction on metals were 26% off, mostly too low, which misses (rev-vdW-DF2 was 26% off, mostly too low, and misses). The 14 free-energy barriers to a layer's decomposition on metals were 51% off, mostly too high, which misses, and is no better than guessing one value for all (rev-vdW-DF2 was 50% off, and misses). The worst was four times too high, in a perfect layer that left its fragments no free site, and 3 more layers gave no value. The 10 chances that a precursor reacts at a collision were 4.2 decades off, too high in 8, which misses, and is no better than guessing one value for all (rev-vdW-DF2 was 4.0 decades off, too high in 8, and misses). About half of those references are our estimates from the dose that saturates a face, whereas the calculation is for its best site. The 12 chances that H₂ or CH₄ reacts at a collision with a metal were 1.6 decades off, too high in 12, which passes (rev-vdW-DF2 was 1.0 decades off, too high in 10, and passes). The 43 full layers' densities were 27% off, which misses. On metals the outcome was right for 42 of 43 molecules that react on heating, and 18 of 27 that leave whole, which misses. Another 5 of its slowest cases hadn't ended. No rate was checked for a precursor of Mo, Ru or Hf, on a native oxide, or for any precursor on a layer. The Si₃N₄ slab isn't in its lowest form. The values here count from the slab as it was prepared, unless they say otherwise.", "definitions": "Energies are electronic ones, in eV, with no zero-point term. A binding energy, a top and a reaction energy count from the surface and the molecule apart, and are negative where they lie lower. A reaction's top is its highest saddle, or what stands in for one, and its products may lie higher still. Its barrier is that top above the whole molecule's bound state, as it's given. No barrier was searched between that state and the gas or a path's start, so the desorption barrier is taken as the binding's size. A reaction's values are those of the site where its path was followed, and its product may lie lower at another. A table of the fastest reaction's rates takes each method's own fastest at each temperature. But on a layer each reaction's way in from the gas was followed too, and gives the top where it's the harder step. A layer's loss counts from the intact layer, with any co-reactant apart. It's that of one of the better-held molecules, so a weaker one may go sooner, and the last ones later. A method that has no value for it is given r²SCAN+rVV10's in the fates. Those and the uptakes are a freshly dosed layer's, before any co-reactant. A star marks what is bound to the surface, and ·H a molecule or ligand that has taken up a hydrogen.", "rates": {"about": "Rates are by transition-state theory, from each named method's energies on r²SCAN+rVV10's structures, with a value for each temperature. The spread is the range of the methods' logarithms. rev-vdW-DF2 and optB88-vdW are close kin, so their agreement shows little. Gases are ideal, with their translation, rigid rotation, symmetry number and spin. Calculated vibrations are r²SCAN+rVV10's harmonic ones, of the whole molecule and of the surface's light atoms that it engages. A small imaginary one counts as real, and any under 50 cm⁻¹ is raised to that. Estimated vibrations come from a rule of ours, which turns a gas's rigid motions into soft vibrations and is fitted to calculated ones, so their prefactors are only typical ones. On 919 calculated states, most of them outside that fit, it misses the free energy's thermal part by 12% on average (about 13-fold in a rate at 280 °C), and by far more with bulky ligands, so it's shifted to match a like calculated state where there is one. For a bulky precursor that is bonded or reacting on an insulator's layer, that shift instead comes from fits of ours to how tightly its structure is held, made on about 4,000 calculated states. With each face left out in turn, they miss those states' thermal part by 5% on average (about threefold in a rate at 250 °C). They're less sure in the most crowded states, and at a top that is no saddle. On a conductor's layer the same fits are used, and are less sure, since they were made on insulators. They're corrected there by half of their mean miss on the clean face, for that precursor or else for others. Every site is taken to cover 0.2 nm², to match the calculated one, to ignore its neighbours and to trap each molecule that strikes it while it's empty. Desorption follows from that by detailed balance. “At once” marks a constant over kT/h, about 10¹³ s⁻¹, where this theory fails and no spread is given. A reaction's rate is how fast an unreacted site is converted for good, if that were its only reaction. A product can fall back until its by-product leaves, or until a further step uses it up, which is assumed to take a second. Only the time that a site spends unreacted is counted, so a rate can exceed that step's. A layer's group that leaves as a molecule counts as lost only once it's in the gas. An H atom that splits off an arriving molecule on a metal is assumed not to return. The rate includes the wait for a molecule, so it can't exceed the collisions, and methods that all reach that limit may still differ on the barrier. Tunnelling, other conformers and a weakly bound molecule's free gliding are left out, so the spread isn't the whole error. These are single steps on an ideal face, and not rates of growth.", "celsius": [150, 250, 350], "pressures_Pa": {"precursor": 10, "inhibitor": 100, "co-reactant": 100}}, "surfaces": {"Ru(0001)": {"is": "bare Ru(0001)", "work_function_eV": {"r²SCAN+rVV10": 5.14}}, "Si₃N₄": {"is": "amorphous Si₃N₄ with 4.3 NH₂ and 4.3 NH per nm²", "note": "This is one patch of 1.2 nm² of one glass, whose sites differ from each other and from other patches'. Its top has tetrahedra that share an edge, which may be unusually reactive.", "slab's_band_edges_from_the_vacuum_eV": {"r²SCAN+rVV10": {"highest_filled": -4.53, "lowest_empty": -0.76}, "HSE06-D3(BJ)": {"highest_filled": -5.15, "lowest_empty": -0.75}}}}, "precursor_on_the_clean_surfaces": {"Ru(0001)": {"cell": "1.57 nm², 100 atoms before the gas, 3×3 k-points and 540 eV", "doubts": ["Some of these results are doubtful; see the notes after them."], "whole_molecule": {"held_by": "3 bonds between its Ru and the face's Ru, 5 bonds between its O and the face's Ru and 4 bonds between its C and the face's Ru", "shortest_distances_Å": {"its Ru to the face's Ru": 2.56, "its O to the face's Ru": 2.08, "its C to the face's Ru": 2.2}, "its_most_stretched_bond": "Ru–O, by 118%", "bader_charge_of_the_bound_molecule_e": -1.38, "binding_energy_eV": {"r²SCAN+rVV10": -4.89, "rev-vdW-DF2": -4.02, "optB88-vdW": -3.92, "spread": "0.97 eV (20%)"}, "vibrations": "calculated", "desorption": {"log10_prefactor_per_second_at_250_C": 22.9, "log10_rate_constant_per_second": {"r²SCAN+rVV10": [-36.3, -24.9, -17.3], "rev-vdW-DF2": [-26.0, -16.6, -10.3], "optB88-vdW": [-24.7, -15.5, -9.4], "spread": [11.6, 9.4, 7.9]}}}, "fastest_reaction_by_r²SCAN+rVV10_at_250_C": {"equation": "Ru(acac)₃ → C₁₅H₂₀O₆Ru* + H*, by C–H scission", "doubts": ["Some of these results are doubtful; see the notes after them."], "sort": "scission of one of its C–H bonds", "lengths_at_its_top_Å": {"C–H, parting": 1.4}, "bader_charge_of_the_gas's_atoms_at_its_end_e": -1.54, "vibrations": "calculated", "log10_prefactor_per_second_at_250_C": 12.4, "notes_on_the_results": {"doubts": ["By r²SCAN+rVV10 at 250 °C its H could return within a second, so its rate holds only if that H is carried off.", "Its reaction energy is that of a lower form of the product, to which no way was calculated."]}}, "other_reactions": [{"equation": "Ru(acac)₃ → Ru(acac)₂* + acac*", "doubts": ["Some of these results are doubtful; see the notes after them."], "notes_on_the_results": {"doubts": ["At 250 °C its product mostly falls back.", "Its saddle is that of one stage of the reaction, and wasn't joined to the reactants and the product, so a higher one may lie on the way.", "On its path the molecule comes near its periodic image, so the values include that contact."]}}], "notes_on_the_results": {"doubts": ["The bound molecule comes within 2.9 Å of its periodic image, so its energy includes that contact.", "The bound molecule has a bond far longer than in the gas (Ru–O, by 118%), so it's only loosely called whole. Its binding, and the barriers that count from it, are those of a molecule that has already opened or partly come apart."]}}, "Si₃N₄": {"cell": "2.33 nm², 210 atoms before the gas, 1×1 k-points and 540 eV", "doubts": ["Some of these results are doubtful; see the notes after them."], "whole_molecule": {"held_by": "1 hydrogen bond between its O and the face's H", "shortest_distances_Å": {"its O to the face's H": 2.14}, "bader_charge_of_the_bound_molecule_e": -0.03, "binding_energy_eV": {"r²SCAN+rVV10": -1.18, "rev-vdW-DF2": -0.99, "optB88-vdW": -1.36, "HSE06-D3(BJ)": -1.31, "spread": "0.37 eV (31%)"}, "vibrations": "calculated", "desorption": {"log10_prefactor_per_second_at_250_C": 20.3, "log10_rate_constant_per_second": {"r²SCAN+rVV10": [7.5, 10.0, 11.6], "rev-vdW-DF2": [9.8, 11.8, "at once"], "optB88-vdW": [5.4, 8.3, 10.2], "HSE06-D3(BJ)": [5.9, 8.7, 10.5], "spread": [4.4, 3.5, null]}}}, "fastest_reaction_by_r²SCAN+rVV10_at_250_C": {"equation": "N–H* + Ru(acac)₃ → N–Ru(acac)₂* + Hacac", "sort": "exchange of its acac with the face's N–H", "lengths_at_its_top_Å": {"N–H, parting": 1.03, "H–O, forming": 1.74, "Ru–N, forming": 2.65}, "reaction_energy_with_the_by_product_in_the_gas_eV": {"r²SCAN+rVV10": 0.85, "rev-vdW-DF2": 0.79, "optB88-vdW": 0.59, "HSE06-D3(BJ)": 0.57, "spread": "0.28 eV (33%)"}, "the_same_with_the_product_settled_to_a_lower_form_which_the_rates_do_not_use_eV": {"r²SCAN+rVV10": 0.0, "rev-vdW-DF2": -0.03, "optB88-vdW": -0.18, "HSE06-D3(BJ)": -0.25, "spread": "0.25 eV"}, "desorption_barrier_of_the_by_product_eV": {"r²SCAN+rVV10": 1.43, "rev-vdW-DF2": 1.29, "optB88-vdW": 1.54, "HSE06-D3(BJ)": 1.27, "spread": "0.27 eV (19%)"}, "vibrations": "calculated", "log10_prefactor_per_second_at_250_C": 12.7}, "notes_on_the_results": {"doubts": ["D3's coefficients for Ru switch near these structures, by a step of about 0.13 eV for each such atom, so HSE06-D3(BJ)'s values are less sure."]}}}, "inhibitor_on_the_clean_surfaces": {"Ru(0001)": {"cell": "1.01 nm², 64 atoms before the gas, 3×3 k-points and 510 eV", "whole_molecule": {"held_by": "2 bonds between its N and the face's Ru", "shortest_distances_Å": {"its N to the face's Ru": 2.3}, "its_most_stretched_bond": "Si–N, by 4%", "bader_charge_of_the_bound_molecule_e": 0.05, "binding_energy_eV": {"r²SCAN+rVV10": -2.08, "rev-vdW-DF2": -1.63, "optB88-vdW": -1.66, "spread": "0.45 eV (22%)"}, "vibrations": "calculated", "desorption": {"log10_prefactor_per_second_at_250_C": 20.5, "log10_rate_constant_per_second": {"r²SCAN+rVV10": [-3.6, 1.0, 4.1], "rev-vdW-DF2": [1.7, 5.3, 7.8], "optB88-vdW": [1.4, 5.0, 7.5], "spread": [5.3, 4.3, 3.7]}}}, "fastest_reaction_by_r²SCAN+rVV10_at_250_C": {"equation": "SiMe₂(NMe₂)₂ → C₆H₁₇N₂Si* + H*, by C–H scission", "doubts": ["Some of these results are doubtful; see the notes after them."], "sort": "scission of one of its C–H bonds", "lengths_at_its_top_Å": {"C–H, parting": 1.42}, "bader_charge_of_the_gas's_atoms_at_its_end_e": -0.55, "reaction_energy_eV": {"r²SCAN+rVV10": -2.75, "rev-vdW-DF2": -2.23, "optB88-vdW": -2.15, "spread": "0.60 eV (22%)"}, "vibrations": "calculated", "log10_prefactor_per_second_at_250_C": 12.3, "notes_on_the_results": {"doubts": ["Its reaction energy is that of a lower form of the product, to which no way was calculated."]}}, "other_reactions": [{"equation": "SiMe₂(NMe₂)₂ → SiMe₂(NMe₂)* + NMe₂*", "r²SCAN+rVV10": {"reaction_energy_eV": -2.41}, "notes_on_the_results": {"doubts": ["At 250 °C its product mostly falls back."]}}]}, "Si₃N₄": {"cell": "1.16 nm², 105 atoms before the gas, 1×1 k-points and 510 eV", "whole_molecule": {"held_by": "1 hydrogen bond between its N and the face's H", "shortest_distances_Å": {"its N to the face's H": 2.31}, "bader_charge_of_the_bound_molecule_e": 0.0, "binding_energy_eV": {"r²SCAN+rVV10": -0.75, "rev-vdW-DF2": -0.66, "optB88-vdW": -0.92, "HSE06-D3(BJ)": -0.81, "ωB97M-V": -0.87, "spread": "0.26 eV (35%)"}, "vibrations": "calculated", "desorption": {"log10_prefactor_per_second_at_250_C": 18.2, "log10_rate_constant_per_second": {"r²SCAN+rVV10": [10.6, 12.0, 13.0], "rev-vdW-DF2": [11.7, 12.9, "at once"], "optB88-vdW": [8.6, 10.4, 11.7], "HSE06-D3(BJ)": [9.9, 11.5, 12.5], "ωB97M-V": [9.2, 11.0, 12.1], "spread": [3.1, 2.5, null]}}}, "fastest_reaction_by_r²SCAN+rVV10_at_250_C": {"equation": "N–H* + SiMe₂(NMe₂)₂ → N–SiMe₂(NMe₂)* + HNMe₂", "sort": "exchange of its NMe₂ with the face's N–H", "lengths_at_its_top_Å": {"N–H, parting": 1.69, "H–N, forming": 1.07, "Si–N, forming": 2.45}, "reaction_energy_with_the_by_product_in_the_gas_eV": {"r²SCAN+rVV10": -0.47, "rev-vdW-DF2": -0.41, "optB88-vdW": -0.56, "HSE06-D3(BJ)": -0.62, "ωB97M-V": -0.55, "spread": "0.21 eV (45%)"}, "desorption_barrier_of_the_by_product_eV": {"r²SCAN+rVV10": 0.43, "rev-vdW-DF2": 0.41, "optB88-vdW": 0.52, "HSE06-D3(BJ)": 0.48, "ωB97M-V": 0.45, "spread": "0.11 eV (26%)"}, "vibrations": "calculated", "log10_prefactor_per_second_at_250_C": 11.3}}}, "inhibitor_layers": {"Ru(0001)": {"form": "a layer of SiC₆H₁₇N₂ from SiMe₂(NMe₂)₂, held by C–Ru and N–Ru bonds (SiMe₂(NMe₂)₂ → SiC₆H₁₇N₂* + ½ H₂)", "molecules_in_the_cell": 3, "molecules_per_nm2": 1.9, "height_Å": 5.5, "bonds_to_the_face": {"C–Ru": {"for_each_molecule": 1.7, "mean_Å": 2.22}, "N–Ru": {"for_each_molecule": 1.3, "mean_Å": 2.29}}, "share_of_the_face_hidden_from_above": 0.93, "widest_opening_from_above_Å": 1.3, "widest_opening_with_one_missing_Å": 5.4, "energy_of_adding_the_first_eV": {"r²SCAN+rVV10": -2.2, "rev-vdW-DF2": -1.79, "optB88-vdW": -1.77, "spread": "0.43 eV (20%)"}, "loss_by_heat": {"equation": "C₆H₁₇N₂Si* → CH₂* + C₅H₁₅N₂Si*", "doubts": ["Only the scission of one of each molecule's Si–C bonds was searched. Its other bonds may part far sooner.", "Some of these results are doubtful; see the notes after them."], "reaction_energy_eV": {"r²SCAN+rVV10": -0.59, "rev-vdW-DF2": -0.53, "optB88-vdW": -0.32, "spread": "0.27 eV (46%)"}, "vibrations": "calculated and estimated", "log10_rate_of_crossing_its_top_per_molecule_per_second": {"r²SCAN+rVV10": [10.8, 11.1, 11.4], "rev-vdW-DF2": [10.8, 11.2, 11.4], "optB88-vdW": [8.9, 9.6, 10.1], "spread": [1.9, 1.6, 1.3]}, "notes_on_the_results": {"doubts": ["By r²SCAN+rVV10 at 250 °C its product mostly falls back, so its rate of crossing is an upper limit on its decomposing by this path.", "In C₆H₁₇N₂Si* → CH₂* + C₅H₁₅N₂Si* nothing was followed to the gas. Its products were reached by no joined path, and may still lie far above their lowest places. So the molecule may decompose nearly as fast as it crosses that top.", "Its reaction energy is that of a lower form of the product, to which no way was calculated."]}}, "loss_by_H₂": {"equation": "C₆H₁₇N₂Si* + H₂ → SiMe₂(NMe₂)₂ + H*", "doubts": ["Some of these results are doubtful; see the notes after them."], "reaction_energy_with_the_by_product_in_the_gas_eV": {"r²SCAN+rVV10": 0.63, "rev-vdW-DF2": 0.38, "optB88-vdW": 0.56, "spread": "0.25 eV (40%)"}, "vibrations": "calculated", "log10_rate_per_molecule_per_second": {"r²SCAN+rVV10": [0.7, 1.6, 2.1], "rev-vdW-DF2": [0.1, 0.9, 1.4], "optB88-vdW": [-0.5, 0.5, 1.1], "spread": [1.2, 1.1, 1.0]}, "notes_on_the_results": {"doubts": ["The layer is crowded, in that its weakest molecule gains 1.4 eV less than a lone one in r²SCAN+rVV10. Any one molecule's loss can relieve that, so a fast loss may only thin the layer."]}}}, "Si₃N₄": {"no_layer": "No layer was built, since by r²SCAN+rVV10 the whole molecule leaves within a second even at 100 °C, and no reaction that was found would leave a lasting product within an hour at 1 kPa and up to 400 °C."}}, "precursor_on_a_full_layer": {"Ru(0001)": {"note": "These take the layer as given, though r²SCAN+rVV10 doesn't show it to stay at 150 or 250 or 350 °C.", "cell": "1.57 nm², with 178 atoms in the slab and its layer, 2×2 k-points and a cutoff of 540 eV", "whole_molecule": {"held_by": "no bond or hydrogen bond, going by distances", "shortest_distances_Å": {"its H to the face's Ru": 2.77}, "height_of_its_Ru_above_the_undisturbed_layer's_highest_heavy_atom_Å": 1.7, "bader_charge_of_the_bound_molecule_e": -0.31, "binding_energy_eV": {"r²SCAN+rVV10": -1.09, "rev-vdW-DF2": -0.95, "optB88-vdW": -1.43, "spread": "0.48 eV (44%)"}, "vibrations": "estimated", "desorption": {"log10_prefactor_per_second_at_250_C": 19.6, "log10_rate_constant_per_second": {"r²SCAN+rVV10": [8.0, 10.2, 11.7], "rev-vdW-DF2": [9.6, 11.6, 12.8], "optB88-vdW": [3.9, 6.9, 9.0], "spread": [5.7, 4.7, 3.8]}}}, "fastest_reaction_by_r²SCAN+rVV10_at_250_C": {"equation": "Ru(acac)₃ → C₁₅H₂₀O₆Ru* + H*, by C–H scission", "doubts": ["Some of these results are doubtful; see the notes after them."], "sort": "scission of one of its C–H bonds", "lengths_at_its_top_Å": {"C–H, parting": 1.63}, "reaction_energy_eV": {"r²SCAN+rVV10": -1.11, "rev-vdW-DF2": -0.8, "optB88-vdW": -1.14, "spread": "0.34 eV (31%)"}, "vibrations": "estimated", "log10_prefactor_per_second_at_250_C": 9.8, "notes_on_the_results": {"doubts": ["By r²SCAN+rVV10 at 250 °C its H could return within a second, so its rate holds only if that H is carried off."]}}}}, "precursor_on_a_layer_with_one_molecule_missing": {"Ru(0001)": {"note": "These take the layer as given, though r²SCAN+rVV10 doesn't show it to stay at 150 or 250 or 350 °C.", "cell": "1.57 nm², with 152 atoms in the slab and its layer, 2×2 k-points and a cutoff of 540 eV", "doubts": ["Some of these results are doubtful; see the notes after them."], "not_searched": ["The products of an attack at the N that anchors the inhibitor, with a ligand going to the face's Ru didn't keep their bonds as DFT relaxed them."], "whole_molecule": {"held_by": "no bond or hydrogen bond, going by distances", "shortest_distances_Å": {"its H to the face's Ru": 2.66}, "height_of_its_Ru_above_the_undisturbed_layer's_highest_heavy_atom_Å": 1.8, "bader_charge_of_the_bound_molecule_e": -0.25, "binding_energy_eV": {"r²SCAN+rVV10": -1.33, "rev-vdW-DF2": -1.19, "optB88-vdW": -1.56, "spread": "0.37 eV (28%)"}, "vibrations": "estimated", "desorption": {"log10_prefactor_per_second_at_250_C": 19.6, "log10_rate_constant_per_second": {"r²SCAN+rVV10": [5.0, 7.8, 9.7], "rev-vdW-DF2": [6.8, 9.2, 10.9], "optB88-vdW": [2.4, 5.7, 7.9], "spread": [4.4, 3.5, 3.0]}}}, "other_reactions": [{"equation": "Ru(acac)₃ → Ru(acac)₂* + acac*", "r²SCAN+rVV10": {"reaction_energy_eV": -1.43}}], "notes_on_the_results": {"doubts": ["The whole precursor also has a lower state between the inhibitors. In r²SCAN+rVV10 it lies at -1.59 eV from the gas, and a held structure on that way in at -0.54. The rates don't wait in it, and so may be too high where it's cool."]}}}, "comparison": {"about": "These are calculated steps on ideal slabs, and no forecast of whether or where a film grows, even where the methods agree. A rule that we built on such steps called 22 of 50 published cases of selective deposition rightly (44%), where always saying “no selectivity” gets 25. What follows comes from the same states as the rates above. The precursor's uptake is how often an empty site gains it for at least a second. Where the bound molecule stays that long, every collision is assumed to count, less any that a calculated saddle before that state turns back. Otherwise it's the collisions times the chance of its likeliest reaction that leaves its central atom there. It has a range where a product can fall back or carry that atom off, or where the whole molecule, if it ignored its neighbours, would fill most sites but leaves within a second, as the further step that uses that state up takes a second or no time. Where r²SCAN+rVV10 has a by-product leave within that second, its calculated exit is the further step, and gives no range. By our own criterion the inhibitor stays where a lone molecule takes the layer's form within 100 s at 100 Pa, and then can't return to the gas within a second. A form that loses an H to a metal, or an acidic one to a bare metallic nitride's N or a metal's adsorbed O (whose hop to the metal is assumed), stays instead unless it's over 0.2 eV uphill in free energy, with that H adsorbed or gone as H₂ at 0.1 Pa, and always where we lack the H's energy. The layer is then taken to be complete, unless heat removes one of its molecules, or takes one over the top of a scission on a metal (other than a β hydrogen's), within a second, which may only thin it, and the precursor then has no rate. Nor has it where a form that wouldn't last crosses such a top, or loses one of two fragments other than H, sooner than it returns to the gas. Otherwise, where no form stays the surface is taken to be clean, though a few molecules may still break there, and where only another form does, whose layer wasn't calculated, the precursor has no rate. A layer is full by our own cut-off on what a further molecule gains, and a missing molecule's site is as it was before the inhibitor came. Further bonds, cross-links and reactions of a molecule's leftover ligands are left out, and only a few sorts of loss were searched. A form that has given off a by-product is assumed not to return, though on a hydroxylated oxide it might, by taking a neighbouring OH's proton.", "the_inhibitor's_fate": {"Ru(0001)": {"note": "These leave out a possible way of decomposing, which wasn't searched.", "r²SCAN+rVV10": ["thins or decomposes", "thins or decomposes", "thins or decomposes"], "rev-vdW-DF2": ["thins or decomposes", "thins or decomposes", "thins or decomposes"], "optB88-vdW": ["thins or decomposes", "thins or decomposes", "thins or decomposes"]}, "Si₃N₄": {"r²SCAN+rVV10": ["reacts too slowly to stay", "reacts too slowly to stay", "reacts too slowly to stay"], "rev-vdW-DF2": ["reacts too slowly to stay", "reacts too slowly to stay", "reacts too slowly to stay"], "optB88-vdW": ["reacts too slowly to stay", "reacts too slowly to stay", "reacts too slowly to stay"], "HSE06-D3(BJ)": ["reacts too slowly to stay", "reacts too slowly to stay", "reacts too slowly to stay"], "ωB97M-V": ["reacts too slowly to stay", "reacts too slowly to stay", "reacts too slowly to stay"]}}, "log10_of_the_precursor's_uptake_on_Ru(0001)_over_that_on_Si₃N₄": {"without the inhibitor": {"r²SCAN+rVV10": [14.2, 13.0, 12.1], "rev-vdW-DF2": [16.0, 14.4, 13.3], "optB88-vdW": [10.5, 10.0, 9.6], "spread": [5.5, 4.4, 3.7]}}, "at_250_C": {"the inhibitor": "By r²SCAN+rVV10, on Ru(0001) the inhibitor thins or decomposes, and on Si₃N₄ it reacts too slowly to stay. On Ru(0001) heat breaks up a better-held molecule of the layer in very roughly 10^-11 s (C₆H₁₇N₂Si* → CH₂* + C₅H₁₅N₂Si*, -0.6 eV), though its fragments may rejoin. What that leaves can differ from the calculated gap. On Ru(0001) H₂ removes a better-held molecule of the layer in about 10^-2 s (C₆H₁₇N₂Si* + H₂ → SiMe₂(NMe₂)₂ + H*, +0.6 eV), which may only thin it, as it's crowded. What that leaves can differ from the calculated gap.", "without the inhibitor": "By r²SCAN+rVV10, on Ru(0001) the precursor binds by 4.9 eV and stays, and is assumed to be taken up at every collision, which is an upper limit, as any barrier on its way in is left out. On Ru(0001) its bound state already has a bond far longer than in the gas, and so is partly reacted. On Si₃N₄ the precursor is taken up by reacting (N–H* + Ru(acac)₃ → N–Ru(acac)₂* + Hacac), at about 10^-9 s⁻¹. Its calculated uptake is at least tenfold faster on Ru(0001) by all 3 methods."}}, "run_times": {"about": "Measured hours of all the calculations that this pair draws on, most of which other records share. A card is a GPU.", "programs": ["dft", "dft", "PET-MAD-S 1.6.0", "dft-python", "simple-dftd3 1.7"], "r²SCAN+rVV10": {"core_hours": 6421.48}, "rev-vdW-DF2": {"core_hours": 325.02}, "optB88-vdW": {"core_hours": 343.0}, "HSE06-D3(BJ)": {"core_hours": 90.25, "card_hours": 0.04}, "ωB97M-V": {"core_hours": 55.24, "card_hours": 0.05}, "searches, and other runs": {"core_hours": 799.17, "card_hours": 0.26}}}